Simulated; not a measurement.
{"formula": "PrAg2Si2", "space_group": "I4/mmm", "property": "relaxed structure and formation energy", "method": {"name": "r²SCAN", "program": "our DFT code", "known_error": "On compounds of trivalent lanthanides with 4f in the core in our tests, it missed measured volumes by 1.5% and five formation enthalpies by 0.1 eV per atom on average. Its competing phases and elements may have used one too. Put on one zero, their energies agreed within 0.13 meV per atom in nine of ten, but about one magnetic run in fifty ended in another state."}, "notes": ["A learned potential took the relaxation's first steps, and DFT finished it. No distortion of lower symmetry was looked for, except any that an order of spins or orbitals brings, so the crystal may be unstable against one.", "The hull is built from a list of measured and predicted phases of these elements, in the same method. Most of those were relaxed by a learned potential and then loosely by DFT, which in a few left the potential's cell as it was.", "The states at the Fermi level are averaged over about 0.1 eV.", "The formation energy is relative to double hcp Pr, fcc Ag and diamond Si.", "Our list of phases has no other structure of this formula, so none was compared.", "Pr is calculated as trivalent, with its 4f electrons held in the core, so their moment and levels are left out. Its PAW file is pslibrary's, regenerated with an added f projector that was set by agreement with VASP.", "Holding 4f in the core leaves false steps in formation energy from one lanthanide to the next. The energy above the hull mostly cancels these steps. A frozen 4f shell overstates the lanthanides' contraction. In our r²SCAN tests against measured cells, insulators' volumes were typically 2% too large with Pr or Nd and 1 to 2% too small with Dy to Tm, against 0.5% too large with Y, La or Lu."], "values": {"formation_energy_eV_per_atom": -0.467, "energy_above_hull_meV_per_atom": 0, "band_gap_eV": 0.0, "states_at_fermi_level_per_eV_per_atom": 0.22, "unenhanced_sommerfeld_coefficient_mJ_per_K2_per_mol_of_atoms": 0.53, "density_g_per_cm3": 7.09, "volume_Å3_per_atom": 19.32, "magnetic_order_without_4f_moments": "none", "dimensions_of_bonding": 3, "is_polar": false, "nearest_neighbours_Å": {"Si–Si": 2.33, "Ag–Si": 2.6, "Pr–Si": 3.23}, "neighbours": {"Pr": "8 Si at 3.23 Å and 8 Ag at 3.41 Å", "Ag": "4 Si at 2.60 Å, 4 Ag at 3.01 Å and 4 Pr at 3.41 Å", "Si": "1 Si at 2.33 Å, 4 Ag at 2.60 Å and 4 Pr at 3.23 Å"}, "lowest_mixture_of_other_formulas": [{"formula": "PrAgSi2", "space_group": "Cmcm", "share_of_atoms": 0.8, "formation_energy_eV_per_atom": -0.549, "structure_is_from": "the Materials Project"}, {"formula": "Ag", "share_of_atoms": 0.2}], "energy_above_that_mixture_meV_per_atom": -28}, "measured": ["Measured at an unlisted temperature: a = 4.235 Å and c = 10.680 Å (Mayer et al., Journal of the Less Common Metals, 1973; COD 1509706). The relaxed volume is 0.9% larger. In the measured cell, the relaxed fractional coordinates put every atom within 0.14 Å of its measured place. One Si atom's nearest Si in the measured crystal lies at 2.61 Å, and in the relaxed one those two lie 2.33 Å apart. Either the calculation or the measurement may be at fault, since published coordinates are often much less sure than the cell.", "Measured: volume 19.15 Å³/atom (diffraction)."], "structure": {"cell": {"a": 4.258, "c": 10.658}, "sites": [["Pr", "2a", 0, 0, 0], ["Ag", "4d", 0, 0.5, 0.25], ["Si", "4e", 0, 0, 0.3905]], "relaxed_in": "r²SCAN", "before_relaxation": {"source": "a measured one from the Crystallography Open Database", "space_group": "I4/mmm", "cell": {"a": 4.235, "c": 10.68}, "sites": [["Pr", "2a", 0, 0, 0], ["Ag", "4d", 0, 0.5, 0.25], ["Si", "4e", 0, 0, 0.378]]}}, "notes_on_the_results": {"notes": ["The relaxed crystal is itself among the listed phases, one from the Materials Project, and the Materials Project or the COD lists a sample in its space group.", "No lower state came from starting with parallel spins."]}, "run_times": {"relaxation_and_ground_state": ["The learned potential PET-OMat, first guess at the structure, which DFT may not use (5 atoms): 11 s on 4 vCPUs (AMD EPYC).", "Our DFT code, r²SCAN single point, 5 runs (5 atoms): from 5 s (128 k-points, spin-polarised) to 7 s (864 k-points) on 4 vCPUs (AMD EPYC), summing to 29 s.", "Our DFT code, r²SCAN relaxation, 2 runs (5 atoms): 8 s (864 k-points, 4 steps) and 16 s (400 k-points, 5 steps) on 4 vCPUs (AMD EPYC).", "Our DFT code, r²SCAN single point with band energies (5 atoms, 512 k-points, bands at 187 k-points): 9 s on 4 vCPUs (AMD EPYC).", "Together these used 4.9 vCPU-minutes."]}}